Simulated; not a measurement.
{"formula": "C10H16N10S2Zn", "space_group": "C2/c", "property": "band gap", "method": {"name": "HSE06, without phonons or spin–orbit coupling, but for the values that name the coupling", "program": "dft", "known_error": "In our tests on crystals of molecules or rare-gas atoms, HSE06's gap was 2 to 4.6 eV narrower than our G₀W₀'s and 3.8 narrower than one measured band gap, though 0.3 above one edge of absorption."}, "notes": ["HSE06's band edges were sought on its k-mesh, at points where the ground state's bands lie at or near their edges, and where its own levels pointed to a narrower gap. So a place that symmetry doesn't fix is usually taken from those bands, and is only rough.", "Coordinates of k are in the reciprocal axes of the conventional cell."], "structure": {"cell": {"a": 14.731, "b": 9.29, "c": 13.317, "beta": 105.99}, "sites": [["Zn", "4e", 0, 0.1839, 0.25], ["C", "8f", 0.0459, 0.2938, 0.4719], ["C", "8f", 0.1266, 0.051, 0.9393], ["C", "8f", 0.1591, 0.0158, 0.8472], ["C", "8f", 0.1795, 0.4656, 0.3137], ["C", "8f", 0.2446, 0.0047, 0.7362], ["N", "8f", 0.0154, 0.2851, 0.3803], ["N", "8f", 0.1164, 0.0674, 0.2683], ["N", "8f", 0.17, 0.0755, 0.1985], ["N", "8f", 0.1911, 0.3581, 0.0985], ["N", "8f", 0.2401, 0.0636, 0.8292], ["H", "8f", 0.0497, 0.0514, 0.9187], ["H", "8f", 0.1522, -0.0283, 1.0013], ["H", "8f", 0.1102, 0.4702, 0.2571], ["H", "8f", 0.1316, 0.42, 0.0795], ["H", "8f", 0.1824, 0.4567, 0.8758], ["H", "8f", 0.1534, 0.1561, 0.9699], ["H", "8f", 0.1884, 0.3577, 0.348], ["H", "8f", 0.1774, 0.2647, 0.1329], ["S", "8f", 0.0861, 0.307, 0.5968]], "relaxed_in": "r²SCAN+rVV10", "starting_structure": "a measured one from the Crystallography Open Database"}, "values": {"band_gap_eV": 5.67, "gap_type": "indirect", "valence_top_at": "near k = (0, 0.47, 0)", "conduction_bottom_at": "zone-boundary point k = (1, 0, 0)", "least_direct_gap_eV": 5.7, "least_direct_gap_at": "near k = (0, 0.67, 0)", "band_gap_with_spin_orbit_eV": 5.67}, "ground_state": {"method": "r²SCAN+rVV10", "program": "dft", "energy_above_hull_meV_per_atom": 217, "band_gap_eV": 4.75, "magnetic_order": "none"}, "notes_on_the_results": {"notes": ["Spin–orbit coupling doesn't change the gap in r²SCAN on this structure, and so is taken not to change HSE06's.", "The remaining notes are on the crystal's structure and ground state.", "Its volume ends 7% smaller and its cell's b ends 8% shorter than in the measured structure from which it began. The calculation leaves out thermal and zero-point expansion."]}, "run_times": {"this_property": ["HSE06 single point with band energies (78 atoms, 9 k-points, bands at 6 k-points): 47 s on 32 vCPUs (AMD EPYC).", "r²SCAN single point, 2 runs (78 atoms): 5 s (15 k-points) and 18 s (48 k-points) on 16 vCPUs.", "r²SCAN single point with band energies, 3 runs (78 atoms, 15 k-points): from 12 s (bands at 15 k-points) to 39 s (bands at 50 k-points) on 16 vCPUs, summing to 76 s.", "r²SCAN+SOC single point with band energies (78 atoms, 15 k-points, with a search for the band edges over many further k-points): 23 s on 16 vCPUs (AMD EPYC).", "Together these used 58 vCPU-minutes.", "Of these, the runs added for a study of the band edges with spin–orbit coupling (methods run: r²SCAN, r²SCAN+SOC) used 33 vCPU-minutes.", "A calculation may also rest on runs that weren't added for it."]}}